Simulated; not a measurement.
{"formula": "KOsF6", "space_group": "R-3", "property": "dielectric response", "method": {"name": "r²SCAN finite displacements for the vibrations and the Born charges, by forces and Berry phases, and HSE06 perturbation theory for the electronic permittivity, at 0 K, in its magnetic order", "program": "dft", "known_error": "In our tests of this method on magnetic insulators in which HSE06 gave a value, most of them with a U, the electronic permittivity was typically 5% from the measured one (12 crystals, whose mean errors reached 10%), and the static one typically 7% (15, many measured at room temperature, whose mean errors reached 21%), but no tested crystal had a moment on a 4d or 5d metal."}, "notes": ["Perturbation theory here doesn't take r²SCAN with spin, so the electronic permittivity is HSE06's, on the same structure.", "The indices and the reflectance, at normal incidence, hold well below the gap and above the vibrations, and the polarisability is by Clausius and Mossotti's relation. A single permittivity is a mean over directions, and the single index and the reflectance follow from the mean electronic permittivity. The principal indices are listed lowest first, and the birefringence is their spread.", "Tensors have x along a and y in the plane of a and b, and a Born tensor is that of the atom at its site's listed position, with a row for each direction of the field.", "The listed frequencies are harmonic, at Γ and transverse, with each degenerate set given once. Stability away from Γ wasn't calculated.", "The values leave out spin–orbit coupling.", "The remaining notes are on the crystal's structure and ground state.", "With spin–orbit coupling a gap in r²SCAN is usually too narrow, so it needn't be nearer the real one than the gap without.", "The magnetic orders were compared without spin–orbit coupling, which is strong on Os, and can change which is lowest.", "r²SCAN can choose the wrong magnetic order, or give one to a crystal that really has none."], "caution": "The crystal's structure or ground state is in some doubt; see the notes after the results.", "structure": {"cell": {"a": 7.423, "c": 7.359}, "sites": [["K", "3a", 0, 0, 0], ["Os", "3b", 0, 0, 0.5], ["F", "18f", 0.0627, 0.2284, 0.6529]], "relaxed_in": "r²SCAN", "starting_structure": "a measured one from the Crystallography Open Database"}, "values": {"static_permittivity": 5.58, "electronic_permittivity": 2.25, "ionic_permittivity": 3.33, "refractive_index": 1.5, "principal_refractive_indices": [1.493, 1.493, 1.517], "birefringence": 0.023, "reflectance_below_the_gap": 0.04, "electronic_polarisability_Å3_per_formula_unit": 8.24, "static_permittivity_tensor": [[5.55, 0, 0], [0, 5.55, 0], [0, 0, 5.63]], "electronic_permittivity_tensor": [[2.23, 0, 0], [0, 2.23, 0], [0, 0, 2.3]], "born_charges_e": [{"site": "K", "mean": 1.3, "tensor": [[1.29, -0.06, 0], [0.06, 1.29, 0], [0, 0, 1.33]]}, {"site": "Os", "mean": 4.34, "tensor": [[4.23, 0.09, 0], [-0.09, 4.23, 0], [0, 0, 4.56]]}, {"site": "F", "mean": -0.94, "tensor": [[-0.53, 0.2, 0.18], [0.21, -1.31, -0.63], [0.15, -0.62, -0.98]]}], "infrared_active_frequencies_cm-1": [92, 107, 217, 218, 248, 271, 610, 610], "permittivity_that_each_adds": [1.68, 0.84, 0.0, 0.01, 0.19, 0.09, 0.18, 0.33], "other_optical_frequencies_cm-1": [81, 97, 231, 250, 609, 679], "highest_polar_longitudinal_frequency_cm-1": 681}, "ground_state": {"method": "r²SCAN", "program": "dft", "energy_above_hull_meV_per_atom": 0, "magnetic_order": "antiferromagnetic"}, "notes_on_the_results": {"notes": ["Of the 3.33 that the ions add to the mean permittivity, 1.68 comes from the vibration at 92 cm⁻¹ (kinetic energy 88% K), 0.84 from that at 107 cm⁻¹ (88% K) and 0.33 from that at 610 cm⁻¹ (83% F and 17% Os). The polar vibrations' mean frequency, weighted by what each adds and taken over inverse squares, is 109 cm⁻¹.", "The lowest optical vibration's kinetic energy is 100% F, and the highest one's 100% F.", "The structure's symmetry forbids piezoelectricity.", "For comparison, the crystal was relaxed again and calculated wholly in PBEsol, with a U of 2.5 eV on Os. Its volume there is 5.0% larger. Its gap on the k-mesh is then 2.33 eV. That gives a mean electronic permittivity of 2.34 and a static one of 7.61, with the lowest vibration at 48 cm⁻¹. That relaxation, and any run in PBEsol with phonons or Berry phases, count in this record's times, but not in its values.", "The remaining notes are on the crystal's structure and ground state.", "Without a U, the gap in r²SCAN of a compound with moments on an open d shell can be several times too narrow."]}, "run_times": {"this_property": ["r²SCAN finite-difference Γ-point phonons with their ground state (16 atoms, 4×4×4 k-mesh, spin-polarised): 70 s on 16 vCPUs (AMD EPYC).", "r²SCAN single point with Berry-phase polarisation, 9 runs (16 atoms, 5×5×5 k-mesh, spin-polarised): 8 to 26 s each on 16 vCPUs (AMD EPYC), summing to 3.0 min.", "HSE06 single point (16 atoms, 3×3×3 k-mesh, spin-polarised): 26 s on 16 vCPUs (AMD EPYC).", "HSE06 DFPT permittivity and Born charges with their ground state (16 atoms, 3×3×3 k-mesh, further k-points of its own for the field's response, spin-polarised): 92 s on 32 vCPUs (AMD EPYC).", "PBEsol+U single point, 2 runs (16 atoms, spin-polarised): 6 s (50 k-points) and 11 s (162 k-points) on 4 vCPUs.", "PBEsol+U relaxation (16 atoms, 50 k-points, spin-polarised, 7 steps): 9 s on 4 vCPUs (Intel Xeon 6975P-C).", "PBEsol+U single point with band energies, 2 runs (16 atoms, 162 k-points, spin-polarised): 11 s (bands at 21 k-points) and 33 s (bands at 48 k-points) on 4 vCPUs (Intel Xeon 6975P-C).", "PBEsol+U DFPT Γ-point phonons, permittivity and Born charges with their ground state (16 atoms, 4×4×4 k-mesh, further k-points of its own for the field's response, spin-polarised): 44 s on 16 vCPUs (AMD EPYC).", "Together these used 2.3 vCPU-hours."]}}